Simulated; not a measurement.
{"formula": "WMo2O6", "space_group": "P4_2/mnm", "property": "band gap and magnetic moments under pressure", "method": {"name": "r²SCAN+U (U = 3 eV on W and 2.7 eV on Mo), from cells of slightly less and more volume with the shape and atoms relaxed, at 0 K", "program": "dft", "known_error": "In our tests of r²SCAN on nine mostly stiff crystals without moments, the gap's dE/d ln V was on average 1.0 eV from the measured one and its dE/dP 7 meV per GPa, though a soft crystal's error per GPa can be many times that, and those tests say nothing of a magnet's slopes."}, "notes": ["The slopes leave out spin–orbit coupling, which can change them.", "The remaining notes are on the crystal's structure and ground state.", "The gap in r²SCAN+U may be too narrow, but a U on Mo or W can also open a gap in a crystal that is really a metal.", "r²SCAN+U can choose the wrong magnetic order, or give one to a crystal that really has none."], "caution": "The crystal's structure or ground state is in some doubt; see the notes after the results.", "values": {"gap_slope_with_pressure_meV_per_GPa": -14.9, "gap_slope_with_log_volume_eV": 3.26, "least_direct_gap_slope_with_log_volume_eV": 2.97, "log_moment_slope_with_log_volume": 0.37, "hydrostatic_bulk_modulus_GPa": 219}, "structure": {"cell": {"a": 4.776, "c": 9.368}, "sites": [["W", "2a", 0, 0, 0], ["Mo", "4e", 0, 0, 0.3359], ["O", "4f", 0.2873, 0.2873, 0], ["O", "8j", 0.3106, 0.3106, 0.3477]], "relaxed_in": "r²SCAN+U (U = 3 eV on W and 2.7 eV on Mo)", "starting_structure": "a calculated one from the Alexandria database"}, "ground_state": {"method": "r²SCAN+U", "program": "dft", "energy_above_hull_meV_per_atom": 0, "band_gap_eV": 1.51, "band_gap_with_spin_orbit_eV": 1.48, "magnetic_order": "antiferromagnetic"}, "notes_on_the_results": {"notes": ["With 2% less and more volume (steps of 0.02 in ln V), and the shape and atoms relaxed, in the same magnetic order, the pressure changes by +4.58 and −4.16 GPa, which is a bulk modulus of 219 GPa. Each 1% of volume changes a by 0.38% and c by 0.25%.", "The r²SCAN+U gap changes by −65 meV when squeezed and by +65 meV when stretched, so dE/d ln V is 3.26 eV and dE/dP is −14.9 meV per GPa.", "The least direct gap changes by −59 meV when squeezed and by +60 meV when stretched, so its dE/d ln V is 2.97 eV and its dE/dP is −13.6 meV per GPa.", "The integral of the spin density's size, which is 0.62 μB per atom, changes by −0.74% when squeezed and by +0.72% when stretched, so d ln m/d ln V is 0.37.", "The remaining notes are on the crystal's structure and ground state.", "A U works against bonds between atoms of Mo or W, and favours moments in their place: in our tests with r²SCAN, it removed the pairs of MoO₂'s measured structure, and took the real La₂Mo₂O₇ from 9 to 67 meV per atom above the hull. Here such atoms have moments and lie near enough to bond, so those moments, the structure and any gap may be false, and the crystal may seem more stable than it is."]}, "run_times": {"this_property": ["r²SCAN+U relaxation in a fixed cell, 5 runs (18 atoms, 192 k-points, spin-polarised): from 20 s (2 steps) to 37 s (5 steps) on 16 vCPUs, summing to 2.4 min.", "r²SCAN+U single point with band energies, 3 runs (18 atoms, 192 k-points, bands at 32 k-points, spin-polarised): 15 to 16 s each on 16 vCPUs (AMD EPYC), summing to 47 s.", "Together these used 51 vCPU-minutes."]}}